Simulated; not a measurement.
{"formula": "C3H7FeN2O2S", "space_group": "P-1", "property": "electric field gradients and quadrupole couplings", "method": {"name": "r²SCAN+rVV10", "program": "dft", "known_error": "In our tests on 74 crystals, none a known magnet or with a U, 83 quadrupole couplings lay typically 10% from the measured ones, but small ones can be far off, and in four salts with nearly degenerate d orbitals Fe's Mössbauer splittings were mostly 1.6 to 3 times too large."}, "notes": ["The gradients are for atoms at rest. Vzz is the tensor's principal value of largest size. A coupling is the size of eQVzz/h, for the isotope's tabulated quadrupole moment Q (Stone, IAEA, INDC(NDS)-0833, 2021). A site's number counts its element's sites in the structure's order.", "The gradients are those of the magnetic state, whose order, uneven filling of the orbitals or slight distortion can give a site a gradient or an asymmetry that the structure's symmetry forbids. Where it makes a site's atoms differ, the largest is given. An NQR line leaves out the hyperfine field of that order, which would split it.", "Our tests had no ²H, and no ¹⁴N in a molecule. Where water or a CH₃, NH₃ or NH₄ group turns, a measured coupling is an average, and can be far smaller.", "The remaining notes are on the crystal's structure and ground state.", "Without a U, the gap in r²SCAN+rVV10 of a compound with moments on an open d shell can be several times too narrow.", "r²SCAN+rVV10 can choose the wrong magnetic order, or give one to a crystal that really has none."], "caution": "Some of these results are doubtful; see the notes after them.", "values": {"sites": {"Fe": {"Vzz_1e21_V_per_m2": -4.94, "asymmetry": 0.83}, "C1": {"Vzz_1e21_V_per_m2": 0.86, "asymmetry": 0.68}, "C2": {"Vzz_1e21_V_per_m2": 2.87, "asymmetry": 0.18}, "C3": {"Vzz_1e21_V_per_m2": 0.67, "asymmetry": 0.22}, "O1": {"Vzz_1e21_V_per_m2": 9.34, "asymmetry": 0.17, "isotope": "17O", "quadrupole_coupling_size_MHz": 5.78, "highest_NQR_line_MHz": 1.73}, "O2": {"Vzz_1e21_V_per_m2": 9.06, "asymmetry": 0.18, "isotope": "17O", "quadrupole_coupling_size_MHz": 5.61, "highest_NQR_line_MHz": 1.67}, "N1": {"Vzz_1e21_V_per_m2": -2.08, "asymmetry": 0.43, "Vzz_axis": "towards a neighbouring O", "isotope": "14N", "quadrupole_coupling_size_MHz": 1.03, "highest_NQR_line_MHz": 0.882}, "N2": {"Vzz_1e21_V_per_m2": -2.2, "asymmetry": 0.42, "Vzz_axis": "towards a neighbouring O", "isotope": "14N", "quadrupole_coupling_size_MHz": 1.09, "highest_NQR_line_MHz": 0.927}, "H1": {"Vzz_1e21_V_per_m2": 2.75, "asymmetry": 0.03, "isotope": "2H", "quadrupole_coupling_size_MHz": 0.19, "highest_NQR_line_MHz": 0.144}, "H2": {"Vzz_1e21_V_per_m2": 2.74, "asymmetry": 0.03, "isotope": "2H", "quadrupole_coupling_size_MHz": 0.189, "highest_NQR_line_MHz": 0.144}, "H3": {"Vzz_1e21_V_per_m2": 2.84, "asymmetry": 0.02, "isotope": "2H", "quadrupole_coupling_size_MHz": 0.196, "highest_NQR_line_MHz": 0.148}, "H4": {"Vzz_1e21_V_per_m2": 2.81, "asymmetry": 0.03, "isotope": "2H", "quadrupole_coupling_size_MHz": 0.195, "highest_NQR_line_MHz": 0.147}, "H5": {"Vzz_1e21_V_per_m2": 2.75, "asymmetry": 0.03, "isotope": "2H", "quadrupole_coupling_size_MHz": 0.19, "highest_NQR_line_MHz": 0.144}, "H6": {"Vzz_1e21_V_per_m2": 2.73, "asymmetry": 0.03, "isotope": "2H", "quadrupole_coupling_size_MHz": 0.189, "highest_NQR_line_MHz": 0.143}, "H7": {"Vzz_1e21_V_per_m2": 2.83, "asymmetry": 0.03, "isotope": "2H", "quadrupole_coupling_size_MHz": 0.196, "highest_NQR_line_MHz": 0.148}, "S": {"Vzz_1e21_V_per_m2": -11.2, "asymmetry": 0.95, "isotope": "33S", "quadrupole_coupling_size_MHz": 18.8, "highest_NQR_line_MHz": 10.7}}}, "structure": {"cell": {"a": 4.909, "b": 7.698, "c": 9.267, "alpha": 78.15, "beta": 81.43, "gamma": 80.96}, "sites": [["Fe", "2i", 0.0017, 0.1241, 0.3775], ["C", "2i", -0.0034, 0.251, 0.8442], ["C", "2i", 0.0589, 0.719, 0.3166], ["C", "2i", 0.2032, 0.6201, 0.0729], ["O", "2i", 0.4057, 0.5782, 0.6664], ["O", "2i", 0.4171, 0.1054, 0.1369], ["N", "2i", 0.2497, 0.708, 0.6387], ["N", "2i", 0.2568, 0.1054, 0.2431], ["H", "2i", 0.0266, 0.8874, 0.1027], ["H", "2i", 0.0263, 0.5834, 0.3738], ["H", "2i", 0.1697, 0.6434, 0.9564], ["H", "2i", 0.1776, 0.4811, 0.122], ["H", "2i", 0.2121, 0.2684, 0.8485], ["H", "2i", 0.271, 0.738, 0.3253], ["H", "2i", 0.4183, 0.6369, 0.0767], ["S", "2i", 0.182, 0.1291, 0.5813]], "relaxed_in": "r²SCAN+rVV10", "starting_structure": "a measured one from the Crystallography Open Database"}, "ground_state": {"method": "r²SCAN+rVV10", "program": "dft", "energy_above_hull_meV_per_atom": 386, "magnetic_order": "antiferromagnetic"}, "notes_on_the_results": {"notes": ["By Löwdin's projections, N1's p orbital along the axis of Vzz holds 1.13 electrons, and the two across it 1.18 each on average; N2's p orbital along the axis of Vzz holds 1.13 electrons, and the two across it 1.18 each on average. These counts move charge from anions to cations, so they compare only between sites with like neighbours, and to about 0.03 electron. In our tests an imbalance of under 0.2 electron followed the gradient poorly.", "Where the asymmetry is near 1, Vzz's sign and axis say little.", "The remaining notes are on the crystal's structure and ground state.", "Its volume ends 6% smaller than in the measured structure from which it began. The calculation leaves out thermal and zero-point expansion."]}, "run_times": {"this_property": ["r²SCAN+rVV10 single point with electric field gradients, 3 runs (32 atoms, 112 k-points, spin-polarised): 2.6 to 3.2 min each on 16 vCPUs, summing to 8.9 min.", "r²SCAN+rVV10 single point, 2 runs (32 atoms, 112 k-points, spin-polarised): 97 s to 2.4 min each on 16 vCPUs (AMD EPYC).", "Together these used 3.4 vCPU-hours."]}}